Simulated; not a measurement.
{"title": "Ge₂H₆(g) → GeH₃* + GeH₃*, at two neighbouring rebonded atoms at a step's foot (bare Ge and bare Ge) on otherwise H-covered Si(001)-2×1 with rebonded SB steps", "sort": "dissociative adsorption", "process": "epitaxy on Si from the vapour, or its doping, pretreatment or contamination", "equation": "Ge₂H₆(g) → GeH₃* + GeH₃*", "surface": "H-covered Si(001)-2×1 with rebonded SB steps: a strip of the top layer, three dimers long, that repeats every eight surface spacings. The steps cross its dimer rows, and the lower terrace's first atoms are bonded to their edges. Each dangling bond bears H, except at the reacting site. The site is two neighbouring rebonded atoms at a step's foot (Ge and Ge), which are bare. What it costs to uncover a site isn't counted. In the equation, * marks a group on the surface.", "molecules": ["digermane"], "series": [{"series": "dissociative adsorption, as the face changes (reaction: Ge₂H₆(g) → GeH₃* + GeH₃*; crystal: Si; cover of the other sites: H; site's atoms: Ge and Ge)", "what_changes": "the face", "here": "(001)-2×1 with rebonded SB steps, at two neighbouring rebonded atoms at a step's foot (bare Ge and bare Ge)"}, {"series": "dissociative adsorption, as the site's atoms change (reaction: Ge₂H₆(g) → GeH₃* + GeH₃*; crystal: Si; face: (001)-2×1 with rebonded SB steps; cover of the other sites: H; site: two neighbouring rebonded atoms at a step's foot)", "what_changes": "the site's atoms", "here": "at two neighbouring rebonded atoms at a step's foot (bare Ge and bare Ge)"}, {"series": "dissociative adsorption, as the reaction changes (crystal: Si; face: (001)-2×1 with rebonded SB steps; cover of the other sites: H; at two neighbouring rebonded atoms at a step's foot (bare Ge and bare Ge))", "what_changes": "the reaction", "here": "Ge₂H₆(g) → GeH₃* + GeH₃*"}], "method": {"slab": "The slab has 7 atomic layers, and was built at the bulk's r²SCAN+rVV10 lattice constants. Its lowest two layers are held, as is the underside's ending of H. The top's reconstruction and cover were chosen, and weren't tested against others. For this record DFT relaxed all but the 128 held atoms of the slab's 294 (Ge₂Si₂₀₂H₉₀), in a periodic cell of 15.37 by 30.75 Å at 90° (4.73 nm²) that is 25 Å high.", "dft": "Plane-wave PAW DFT in our DFT code, with a cutoff of 510 eV (around which the plane waves fade out), the single k-point (0.25, 0.25), Gaussian smearing of 0.02 eV and a dipole correction. Each gas is one molecule in a box, at the same cutoff. Structures were converged on r²SCAN+rVV10's own forces, to 0.03 eV/Å unless a doubt says otherwise, by our optimiser, in which a learned potential only chooses the next point. Each energy is then a single point with a search for lower electronic states, magnetic ones included. The values in HSE06-D3(BJ), rev-vdW-DF2 and RPBE are such single points on r²SCAN+rVV10's structures, and not those methods' own minima or saddles. RPBE has no dispersion term, so can put a state that dispersion binds, as it does a large adsorbed molecule, far too high.", "search": "Paths were searched with the potential PET-MAD (PET-MAD-S 1.6, learned from r²SCAN without spin), with D3(BJ) added. From 2 choices of reacting atoms it relaxed 112 poses with the bonds half made, tried to climb from 18 of them to saddles, and drove the bonds from 10 other starts, and found 16 paths, repeats included. DFT puts this surface lowest with opposed spins on its two bare atoms, but the potential knows no spin and searched on the closed shell's structure, so a radical's route could have been missed. 6 of the lowest paths were then tried in DFT. The record gives one that runs downhill from the gas if there is one, and otherwise the lowest, preferring those without side reactions. Each saddle has a negative curvature in DFT, and was followed down on both sides. A lower path, or another reaction altogether, may exist. Any barrier between the gas and the path's start wasn't searched for in DFT.", "zero_point_terms": "They are harmonic, from the vibrations of 15 atoms at and around the reacting bonds, with all the others held. Each is for r²SCAN+rVV10's own states, and needn't suit a method whose value is between others."}, "known_errors": ["This sort of step missed our check against measurements. Against 3 measured activation energies of hydrides' and HCl's sticking on Si(001) and Ge(001), with zero-point terms added and the lowest of our mechanisms for each, r²SCAN+rVV10 was off by 0.33 eV on average (98% of their mean size), and too low in each. On the same structures the error was 0.26 eV (77%) in HSE06-D3(BJ), 0.21 eV (62%) in rev-vdW-DF2, 0.19 eV (57%) in RPBE. An apparent activation energy of sticking is only a rough measure of the saddle's energy from the gas.", "In 94 random steps of this kind, a second search with two to four times the tries found a path more than 0.1 eV lower, or one with no barrier, in 6, where barriers averaged 1.0 eV. Six slower ones hadn't ended, and neither search can find a mechanism that wasn't among its routes.", "On our structures, mostly of non-metals, VASP's single points repeated 133 of r²SCAN+rVV10's barriers to 0.008 eV on average (1% of their mean size), and 159 reaction energies to 0.012 eV (1%). A finer k-mesh moved such values by under 0.01 eV on average (under 1%), and by 0.17 eV at most.", "Energies are electronic ones, extrapolated to no smearing, with no zero-point, thermal or entropy terms and no spin–orbit coupling. They hold for this slab and coverage, and the slab's size wasn't varied for this case."], "reacting_bonds": {"site_and_mechanism": "GeH₃ goes to a surface Ge atom and GeH₃ to the other", "bonds_to_form": ["Ge295–Ge23", "Ge296–Ge24"], "bonds_to_break": ["Ge295–Ge296"]}, "outcome": "One saddle was found on the path.", "values": [{"quantity": "barrier", "definition": "The energy of the saddle less that of the adsorbed complex. The path itself starts 0.11 eV above the latter, and no barrier between those two was calculated.", "eV": {"r²SCAN+rVV10": 0.5, "HSE06-D3(BJ)": 0.53, "rev-vdW-DF2": 0.51, "RPBE": 0.67}, "agreement": "The slab's 3 methods with dispersion span 0.03 eV, or 6% of r²SCAN+rVV10's value.", "zero_point_term_to_add_eV": {"r²SCAN+rVV10": 0.0}}, {"quantity": "saddle's energy from the gas", "definition": "The energy of the saddle less that of the reactants apart. It's negative where the saddle lies below the gas's level.", "eV": {"r²SCAN+rVV10": -0.01, "HSE06-D3(BJ)": -0.18, "rev-vdW-DF2": -0.15, "RPBE": 0.69}, "agreement": "The slab's 3 methods with dispersion agree on the sign, and span 0.17 eV.", "zero_point_term_to_add_eV": {"r²SCAN+rVV10": -0.01}}, {"quantity": "reverse barrier", "definition": "The energy of the saddle less that of the path's end.", "eV": {"r²SCAN+rVV10": 2.35, "HSE06-D3(BJ)": 2.43, "rev-vdW-DF2": 2.09, "RPBE": 2.3}, "agreement": "The slab's 3 methods with dispersion span 0.34 eV, or 14% of r²SCAN+rVV10's value.", "zero_point_term_to_add_eV": {"r²SCAN+rVV10": -0.04}}, {"quantity": "adsorption energy", "definition": "The energy of the adsorbed complex less that of the reactants apart. It's negative where the gas binds, before it reacts. Only places near the reacting sites were searched.", "eV": {"r²SCAN+rVV10": -0.51, "HSE06-D3(BJ)": -0.71, "rev-vdW-DF2": -0.67, "RPBE": 0.02}, "agreement": "The slab's 3 methods with dispersion agree on the sign, and span 0.20 eV, or 39% of r²SCAN+rVV10's value.", "zero_point_term_to_add_eV": {"r²SCAN+rVV10": 0.0}}, {"quantity": "reaction energy", "definition": "The energy of the path's end less that of the reactants apart. It's negative where the step releases energy. The product is the minimum in which this path ends, and may not be the lowest.", "eV": {"r²SCAN+rVV10": -2.36, "HSE06-D3(BJ)": -2.61, "rev-vdW-DF2": -2.24, "RPBE": -1.62}, "agreement": "The slab's 3 methods with dispersion agree on the sign, and span 0.37 eV, or 16% of r²SCAN+rVV10's value. RPBE, without dispersion, has the same sign as r²SCAN+rVV10.", "zero_point_term_to_add_eV": {"r²SCAN+rVV10": 0.03}}], "rate_constants": {"about": "log₁₀ of rates in s⁻¹ over one saddle at one site, by harmonic transition-state theory. Each takes its method's energies, and r²SCAN+rVV10's quantum vibrations of the atoms that the zero-point terms cover, with those under 50 cm⁻¹ raised to that. The spread is that of the methods with dispersion. It isn't the whole error, since tunnelling, other paths, anharmonic motion and the other atoms' entropy are left out. None is given where a barrier is too low for the theory, or from a molecule that the method binds by under 3kT. They haven't been checked against measurements, and aren't rates of growth or etching.", "tables": [{"of": "From the gas over the saddle. It's for a free site and an ideal gas at 1 Torr, and holds while adsorbed molecules mostly desorb again. None is given where they would mostly fill the site.", "rates": [{"celsius": 400, "log10_per_second": {"r²SCAN+rVV10": 1.1, "HSE06-D3(BJ)": 2.3, "rev-vdW-DF2": 2.1, "RPBE": -4.1}, "spread_in_decades": 1.2}, {"celsius": 600, "log10_per_second": {"r²SCAN+rVV10": 1.2, "HSE06-D3(BJ)": 2.2, "rev-vdW-DF2": 2.1, "RPBE": -2.8}, "spread_in_decades": 1.0}, {"celsius": 800, "log10_per_second": {"r²SCAN+rVV10": 1.4, "HSE06-D3(BJ)": 2.1, "rev-vdW-DF2": 2.0, "RPBE": -1.9}, "spread_in_decades": 0.7}, {"celsius": 1000, "log10_per_second": {"r²SCAN+rVV10": 1.5, "HSE06-D3(BJ)": 2.1, "rev-vdW-DF2": 2.1, "RPBE": -1.3}, "spread_in_decades": 0.6}]}, {"of": "From the adsorbed complex over the saddle. The molecule can desorb instead, so this doesn't rank gases by how readily they react.", "rates": [{"celsius": 400, "log10_per_second": {"r²SCAN+rVV10": 8.4, "HSE06-D3(BJ)": 8.2, "rev-vdW-DF2": 8.3, "RPBE": null}, "spread_in_decades": 0.2}, {"celsius": 600, "log10_per_second": {"r²SCAN+rVV10": 9.3, "HSE06-D3(BJ)": 9.1, "rev-vdW-DF2": 9.2, "RPBE": null}, "spread_in_decades": 0.2}, {"celsius": 800, "log10_per_second": {"r²SCAN+rVV10": 9.8, "HSE06-D3(BJ)": 9.7, "rev-vdW-DF2": 9.7, "RPBE": null}, "spread_in_decades": 0.1}, {"celsius": 1000, "log10_per_second": {"r²SCAN+rVV10": 10.2, "HSE06-D3(BJ)": 10.1, "rev-vdW-DF2": 10.1, "RPBE": null}, "spread_in_decades": 0.1}]}, {"of": "Backwards from the path's end over the saddle.", "rates": [{"celsius": 400, "log10_per_second": {"r²SCAN+rVV10": -4.9, "HSE06-D3(BJ)": -5.5, "rev-vdW-DF2": -2.9, "RPBE": -4.6}, "spread_in_decades": 2.6}, {"celsius": 600, "log10_per_second": {"r²SCAN+rVV10": -0.9, "HSE06-D3(BJ)": -1.4, "rev-vdW-DF2": 0.6, "RPBE": -0.6}, "spread_in_decades": 2.0}, {"celsius": 800, "log10_per_second": {"r²SCAN+rVV10": 1.6, "HSE06-D3(BJ)": 1.2, "rev-vdW-DF2": 2.8, "RPBE": 1.8}, "spread_in_decades": 1.6}, {"celsius": 1000, "log10_per_second": {"r²SCAN+rVV10": 3.3, "HSE06-D3(BJ)": 3.0, "rev-vdW-DF2": 4.3, "RPBE": 3.5}, "spread_in_decades": 1.3}]}]}, "states": {"about": "All of these are r²SCAN+rVV10's, unless a key names another method. An atom's number is its place in the cell, and a bonded neighbour is any atom within about 1.3 times the sum of the covalent radii, which at a saddle can be a mere contact. Energies count from the surface before the step, with any arriving gas far away. An imaginary wavenumber is from DFT's curvature along a direction that the optimiser's model gave, so its size is a lower limit. Stiff vibrations are the harmonic ones above 1300 cm⁻¹, of the atoms around the reacting bonds alone. Bader's charges are left out where their basins were doubtful, and on a slab with covalent bonds between like atoms, where their signs can mislead. Löwdin's are on another scale, and are too positive by the electrons that their orbitals miss, as their mean shows. Atoms' moments are Hirshfeld's. A slab's gap and edges are those of the whole thin slab at its k-points, surface states and underside included, so they aren't the material's own. Those points omit Γ, so they can overstate even the slab's gap, and serve only to compare states. Where a molecule has no bound empty level, its LUMO is a state of its box. The dipole is the whole cell's, and is positive where its positive end is on top.", "in_order": [{"state": "the surface before the step", "is": "a minimum", "bonded_neighbours_Å": {"Ge23": "Si55 2.43, Si54 2.44, Si27 2.58", "Ge24": "Si55 2.43, Si56 2.44, Si28 2.58"}, "loewdin_charges_e": {"Ge23": -0.03, "Ge24": -0.03, "mean of all atoms": 0.04}, "moments_muB": {"cell": 0.0, "Ge23": 0.52, "Ge24": -0.52}, "gap_eV": {"r²SCAN+rVV10": 1.04, "HSE06-D3(BJ)": 1.38}, "band_edges_from_the_vacuum_eV": {"r²SCAN+rVV10": {"highest_filled": -5.06, "lowest_empty": -4.02}, "HSE06-D3(BJ)": {"highest_filled": -5.23, "lowest_empty": -3.85}}, "dipole_e_Å": 0.46}, {"state": "the arriving gas", "is": "a molecule of Ge₂H₆", "lengths_Å": {"Ge295–Ge296": 2.4}, "stiff_vibrations_per_cm": [2136, 2141, 2145, 2146, 2155, 2156], "bonded_neighbours_Å": {"Ge295": "H302 1.52, H301 1.52, H300 1.52, Ge296 2.40", "Ge296": "H298 1.52, H299 1.52, H297 1.52, Ge295 2.40"}, "loewdin_charges_e": {"Ge295": 0.28, "Ge296": 0.28, "mean of all atoms": 0.04}, "homo_lumo_gap_eV": {"r²SCAN+rVV10": 6.99, "HSE06-D3(BJ)": 7.16}}, {"state": "the adsorbed complex", "is": "a minimum off the path, the lowest that was found with the gas whole, which may lie at another site", "energy_eV": -0.51, "lengths_Å": {"Ge295–Ge296": 2.4, "H300–Ge24": 1.84, "Ge295–Ge24": 3.38}, "stiff_vibrations_per_cm": [1749, 2123, 2130, 2150, 2164, 2178], "bonded_neighbours_Å": {"Ge24": "H300 1.84, Si55 2.41, Si56 2.43, Si28 2.55", "Ge295": "H301 1.52, H302 1.53, H300 1.61, Ge296 2.40", "Ge296": "H297 1.52, H298 1.52, H299 1.53, Ge295 2.40", "H300": "Ge295 1.61, Ge24 1.84"}, "loewdin_charges_e": {"Ge24": 0.15, "Ge295": 0.37, "Ge296": 0.29, "H300": -0.07, "mean of all atoms": 0.04}, "gap_eV": {"r²SCAN+rVV10": 1.1, "HSE06-D3(BJ)": 1.47}, "dipole_e_Å": 0.81, "other_bonds_since_the_reactants": "Ge24–H300 formed"}, {"state": "the path's start", "is": "a minimum", "energy_eV": -0.4, "lengths_Å": {"Ge295–Ge23": 3.85, "Ge296–Ge24": 3.7, "Ge295–Ge296": 2.41}}, {"state": "the saddle", "is": "a saddle", "energy_eV": -0.01, "lengths_Å": {"Ge295–Ge23": 3.03, "Ge296–Ge24": 2.81, "Ge295–Ge296": 2.57}, "angles_deg": {"Ge296–Ge295–Ge23": 84, "Ge295–Ge296–Ge24": 81}, "imaginary_wavenumber_per_cm": 102, "stiff_vibrations_per_cm": [1995, 2017, 2060, 2065, 2095, 2121], "bonded_neighbours_Å": {"Ge23": "Si55 2.42, Si54 2.48, Si27 2.60, Ge295 3.03", "Ge24": "Si55 2.40, Si56 2.45, Si28 2.57, Ge296 2.81", "Ge295": "H300 1.53, H302 1.53, H301 1.55, Ge296 2.57, Ge23 3.03", "Ge296": "H299 1.53, H297 1.53, H298 1.55, Ge295 2.57, Ge24 2.81"}, "loewdin_charges_e": {"Ge23": -0.09, "Ge24": 0.01, "Ge295": 0.28, "Ge296": 0.24, "mean of all atoms": 0.04}, "gap_eV": {"r²SCAN+rVV10": 1.11, "HSE06-D3(BJ)": 1.37}, "dipole_e_Å": 0.47}, {"state": "the path's end", "is": "a minimum", "energy_eV": -2.36, "lengths_Å": {"Ge295–Ge23": 2.43, "Ge296–Ge24": 2.42, "Ge295–Ge296": 4.1}, "stiff_vibrations_per_cm": [2114, 2116, 2129, 2134, 2137, 2144], "bonded_neighbours_Å": {"Ge23": "Si55 2.43, Si54 2.44, Si27 2.56, Ge295 2.43", "Ge24": "Ge296 2.42, Si55 2.43, Si56 2.44, Si28 2.56", "Ge295": "H301 1.52, H302 1.53, H300 1.53, Ge23 2.43", "Ge296": "H298 1.53, H297 1.53, H299 1.53, Ge24 2.42"}, "loewdin_charges_e": {"Ge23": -0.05, "Ge24": -0.04, "Ge295": 0.27, "Ge296": 0.27, "mean of all atoms": 0.04}, "gap_eV": {"r²SCAN+rVV10": 1.42, "HSE06-D3(BJ)": 1.86}, "dipole_e_Å": 0.48}]}, "structures": {"about": "Positions in Å of the reacting groups and the atoms that hold them, with the vacuum along +z. The slab is periodic in its plane, so two bonded atoms may be printed a cell apart. The minima and saddles are r²SCAN+rVV10's.", "the path's start": "Ge23 7.69 10.62 13.77; Ge24 11.53 10.64 13.75; Si27 7.74 13.19 13.57; Si28 11.47 13.21 13.57; Si54 5.73 9.86 12.54; Si55 9.60 9.81 12.53; Si56 13.49 9.85 12.54; Ge295 9.65 10.36 17.08; Ge296 10.28 8.20 16.23; H297 11.78 8.12 16.00; H298 9.89 7.12 17.25; H299 9.56 7.88 14.92; H300 8.28 10.30 17.75; H301 10.68 10.80 18.11; H302 9.60 11.42 15.98", "the saddle": "Ge23 7.77 10.60 13.87; Ge24 11.44 10.62 13.67; Si27 7.74 13.18 13.57; Si28 11.47 13.20 13.57; Si54 5.78 9.85 12.60; Si55 9.55 9.83 12.42; Si56 13.49 9.84 12.57; Ge295 9.34 11.02 16.43; Ge296 10.58 8.90 15.71; H297 12.06 8.67 16.07; H298 9.86 8.37 16.98; H299 10.10 7.97 14.59; H300 8.06 10.80 17.24; H301 10.46 11.09 17.50; H302 9.40 12.39 15.74", "the path's end": "Ge23 7.69 10.61 13.80; Ge24 11.52 10.62 13.79; Si27 7.75 13.16 13.58; Si28 11.47 13.16 13.57; Si54 5.74 9.87 12.54; Si55 9.61 9.83 12.53; Si56 13.48 9.87 12.54; Ge295 7.58 9.67 16.03; Ge296 11.67 9.92 16.10; H297 13.01 10.41 16.66; H298 10.55 10.54 16.93; H299 11.60 8.40 16.23; H300 8.57 8.51 16.16; H301 7.90 10.70 17.10; H302 6.17 9.13 16.28"}, "run_times": ["relaxations with the learned potential PET-MAD and D3(BJ) (294 atoms): 78 s on 8 vCPUs (AMD EPYC).", "r²SCAN+rVV10 relaxation in our DFT code, with the learned potential PET-MAD choosing the steps, 3 runs (294 atoms): 285 to 1,421 s each on 16 vCPUs (AMD EPYC, Intel Xeon).", "a run of our DFT code that needed more memory, 5 runs (294 to 302 atoms): 200 to 692 s each on 16 vCPUs (AMD EPYC, Intel Xeon).", "r²SCAN+rVV10 single point in our DFT code, with a search for lower electronic states, 10 runs (294 to 302 atoms): 205 to 618 s each on 32 vCPUs (AMD EPYC, Intel Xeon).", "search for the step's paths with the learned potential PET-MAD and D3(BJ) (302 atoms): 4,787 s on 16 vCPUs (AMD EPYC).", "r²SCAN+rVV10 relaxation of a molecule in our DFT code, with the learned potential PET-MAD choosing the steps (8 atoms): 21 s on 8 vCPUs (AMD EPYC).", "r²SCAN+rVV10 single point of a molecule in our DFT code, with a search for lower electronic states (8 atoms): 20 s on 8 vCPUs (AMD EPYC).", "r²SCAN+rVV10 search for saddles and their ends in our DFT code, with the learned potential PET-MAD choosing the steps (302 atoms): 13,131 s on 32 vCPUs (Intel Xeon).", "r²SCAN+rVV10 relaxation in our DFT code, with the learned potential PET-MAD choosing the steps, 4 runs (302 atoms): 362 to 1,336 s each on 32 vCPUs (AMD EPYC, Intel Xeon).", "rev-vdW-DF2 single point of a molecule in our DFT code, with a search for lower electronic states (8 atoms): 14 s on 8 vCPUs (AMD EPYC).", "RPBE single point of a molecule in our DFT code, with a search for lower electronic states (8 atoms): 6 s on 8 vCPUs (AMD EPYC).", "HSE06-D3(BJ) single point of a molecule in our DFT code, with a search for lower electronic states (8 atoms): 18 s on 8 vCPUs (AMD EPYC).", "rev-vdW-DF2 single point in our DFT code, with a search for lower electronic states (294 atoms): 312 s on 32 vCPUs (AMD EPYC).", "RPBE single point in our DFT code, with a search for lower electronic states (294 atoms): 618 s on 16 vCPUs (AMD EPYC).", "HSE06-D3(BJ) single point in our DFT code, with a search for lower electronic states (294 atoms): 45 s on one H200.", "rev-vdW-DF2 single points on 3 structures in our DFT code, with a search for lower electronic states (302 atoms): 836 s on 32 vCPUs (Intel Xeon).", "RPBE single points on 3 structures in our DFT code, with a search for lower electronic states (302 atoms): 653 s on 16 vCPUs (AMD EPYC).", "HSE06-D3(BJ) single points on 3 structures in our DFT code, with a search for lower electronic states (302 atoms): 145 s on one H200.", "r²SCAN+rVV10 force constants by finite differences in our DFT code, 4 runs (294 to 302 atoms): 3,835 to 15,095 s each on 16 vCPUs (AMD EPYC, Intel Xeon).", "r²SCAN+rVV10 force constants by finite differences in our DFT code (8 atoms): 106 s on 8 vCPUs (AMD EPYC)."]}